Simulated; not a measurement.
{"formula": "Y2S", "space_group": "P-3m1", "property": "electric field gradients and quadrupole couplings", "method": {"name": "r²SCAN+rVV10", "program": "dft", "known_error": "In our tests on 74 crystals, none a known magnet or with a U, 83 quadrupole couplings lay typically 10% from the measured ones, but small ones can be far off, and in four salts with nearly degenerate d orbitals Fe's Mössbauer splittings were mostly 1.6 to 3 times too large."}, "notes": ["The gradients are for atoms at rest. Vzz is the tensor's principal value of largest size. A coupling is the size of eQVzz/h, for the isotope's tabulated quadrupole moment Q (Stone, IAEA, INDC(NDS)-0833, 2021). A site's number counts its element's sites in the structure's order.", "The gradients are those of the magnetic state, whose order, uneven filling of the orbitals or slight distortion can give a site a gradient or an asymmetry that the structure's symmetry forbids. Where it makes a site's atoms differ, the largest is given. An NQR line leaves out the hyperfine field of that order, which would split it."], "caution": "Some of these results are doubtful; see the notes after them.", "structure": {"cell": {"a": 3.773, "c": 18.812}, "sites": [["Y", "2c", 0, 0, 0.2458], ["Y", "2d", "1/3", "2/3", 0.0865], ["Y", "2d", "1/3", "2/3", 0.4202], ["S", "1a", 0, 0, 0], ["S", "2d", "1/3", "2/3", 0.6675]], "relaxed_in": "r²SCAN+rVV10", "starting_structure": "a calculated one from the Alexandria database"}, "values": {"sites": {"Y1": {"Vzz_1e21_V_per_m2": -1.2, "asymmetry": 0.0}, "Y2": {"Vzz_1e21_V_per_m2": -1.24, "asymmetry": 0.0}, "Y3": {"Vzz_1e21_V_per_m2": -1.53, "asymmetry": 0.0}, "S1": {"Vzz_1e21_V_per_m2": 0.54, "asymmetry": 0.0, "Vzz_axis": "along c", "isotope": "33S", "quadrupole_coupling_size_MHz": 0.909, "highest_NQR_line_MHz": 0.455}, "S2": {"Vzz_1e21_V_per_m2": 0.36, "asymmetry": 0.0, "Vzz_axis": "along c", "isotope": "33S", "quadrupole_coupling_size_MHz": 0.599, "highest_NQR_line_MHz": 0.3}}}, "ground_state": {"method": "r²SCAN+rVV10", "program": "dft", "energy_above_hull_meV_per_atom": 31, "magnetic_order": "antiferromagnetic"}, "notes_on_the_results": {"notes": ["By Löwdin's projections, S1's p orbital along the axis of Vzz holds 1.54 electrons, and the two across it 1.56 each on average; S2's p orbital along the axis of Vzz holds 1.54 electrons, and the two across it 1.56 each on average. These counts move charge from anions to cations, so they compare only between sites with like neighbours, and to about 0.03 electron. In our tests an imbalance of under 0.2 electron followed the gradient poorly.", "At Y1, Y2 and Y3, a coarser mesh of k-points may change the gradient by up to a quarter, or by 0.04 × 10²¹ V/m² where it is small.", "The remaining notes are on the crystal's structure and ground state.", "Another structure of this formula, one from OQMD in space group P4/nmm, lies 22 meV per atom below the crystal.", "DFT often gives a metal weak moments that the real one lacks, so this one's may not be real."]}, "run_times": {"this_property": ["r²SCAN+rVV10 single point with electric field gradients, 2 runs (9 atoms, spin-polarised): 3.1 min (972 k-points) and 11 min (2,178 k-points) on 16 vCPUs.", "r²SCAN+rVV10 single point (9 atoms, 450 k-points, spin-polarised): 2.9 min on 16 vCPUs (AMD EPYC).", "Together these used 4.6 vCPU-hours."]}}